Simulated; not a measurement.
{"title": "A matched pair for the selective deposition of Mo: MoO₂(acac)₂, with aniline as the inhibitor, on TiN(100) and on Al₂O₃", "precursor": "MoO₂(acac)₂ [bis(acetylacetonato)dioxomolybdenum]", "inhibitor": "aniline", "co-reactant": "H₂ [hydrogen]", "series": ["Selective deposition: each precursor, after aniline, on two surfaces. The first is bare TiN(100), and the second is amorphous Al₂O₃ with 7.2 OH per nm²", "Selective deposition: MoO₂(acac)₂ [bis(acetylacetonato)dioxomolybdenum], after each inhibitor, on two surfaces. The first is bare TiN(100), and the second is amorphous Al₂O₃ with 7.2 OH per nm²"], "method": "Plane-wave PAW DFT, on periodic slabs. Learned potentials quenched any glass and proposed the poses and paths, and r²SCAN+rVV10 refined the lowest, so it gives the structures, bond lengths and charges. The other functionals' energies are single points on those structures, with hybrids only where the slab has a gap. A lower pose or path may exist, and only a few sorts of first reaction were searched. On a layer those were up to three sorts at what is left of the surface, and one attack on the inhibitor.", "known_errors": "Such calculations failed our test of whether they predict a measured selectivity. A kinetic rule, which we fixed beforehand, turned their energies into a call of growth on one surface, on the other, or with no selectivity. It was right for 22 of 50 published cases (44%), where always saying “no selectivity” is right for 25. Of the 25 selective cases it got 6 and had 3 backwards, and it called 9 of the other 25 selective. Where all the functionals agreed it was right for 19 of 38. On 24 further cases it got 11, as does that same guess. This tests the slabs, the energies and that rule together, and says nothing of any one energy's accuracy. The simpler comparisons of rates that are given here weren't tested themselves, and neither they nor the methods' agreement should be read as a forecast of whether or where a film grows. Each surface is one small, ideal patch, which is taken to stay as it is. A rate is that of the most reactive site that was found, however scarce, so a face with few such sites can seem as reactive as one with many. Steps, grain boundaries, dirt, later reactions, the precursor's decomposition in the gas and the growth of nuclei are left out, so a ratio of first steps' rates isn't a film's selectivity. This method's transition states missed our check against measurements: r²SCAN+rVV10 put 18 of 19, mostly of small molecules on silicon and metals, lower against the gas than experiments do, and was off by 0.38 eV on average (76% of their mean size, or 3.7 decades in a rate at 250 °C), and rev-vdW-DF2 by 0.30 eV (59%). A second check judged r²SCAN+rVV10's mean errors by pass marks that we fixed beforehand. Its measurements are mostly of small molecules, and its desorptions mostly of weakly bound ones, near 200 K. The 55 free-energy barriers to desorption from metals were 22% off, mostly too high, which passes, but is no better than guessing one value for all (rev-vdW-DF2 was 30% off, mostly too low, and misses). Without Au and Ag r²SCAN+rVV10's error is 32%, which would miss. The 31 on bare oxides and graphite were 18% off, which passes (rev-vdW-DF2 was 29% off, and misses). The 20 prefactors of desorption were 1.5 decades off, mostly too high, which only just passes, but is no better than guessing one value for all. The 16 free-energy barriers to a first reaction on metals were 26% off, mostly too low, which misses (rev-vdW-DF2 was 26% off, mostly too low, and misses). The 14 free-energy barriers to a layer's decomposition on metals were 51% off, mostly too high, which misses, and is no better than guessing one value for all (rev-vdW-DF2 was 50% off, and misses). The worst was four times too high, in a perfect layer that left its fragments no free site, and 3 more layers gave no value. The 10 chances that a precursor reacts at a collision were 4.2 decades off, too high in 8, which misses, and is no better than guessing one value for all (rev-vdW-DF2 was 4.0 decades off, too high in 8, and misses). About half of those references are our estimates from the dose that saturates a face, whereas the calculation is for its best site. The 12 chances that H₂ or CH₄ reacts at a collision with a metal were 1.6 decades off, too high in 12, which passes (rev-vdW-DF2 was 1.0 decades off, too high in 10, and passes). The 43 full layers' densities were 27% off, which misses. On metals the outcome was right for 42 of 43 molecules that react on heating, and 18 of 27 that leave whole, which misses. Another 5 of its slowest cases hadn't ended. No rate was checked for a precursor of Mo, Ru or Hf, on a native oxide, or for any precursor on a layer. The Al₂O₃ slab isn't in its lowest form. The values here count from the slab as it was prepared, unless they say otherwise.", "definitions": "Energies are electronic ones, in eV, with no zero-point term. A binding energy, a top and a reaction energy count from the surface and the molecule apart, and are negative where they lie lower. A reaction's top is its highest saddle, or what stands in for one, and its products may lie higher still. Its barrier is that top above the whole molecule's bound state, as it's given. No barrier was searched between that state and the gas or a path's start, so the desorption barrier is taken as the binding's size. A reaction's values are those of the site where its path was followed, and its product may lie lower at another. A table of the fastest reaction's rates takes each method's own fastest at each temperature. But on a layer each reaction's way in from the gas was followed too, and gives the top where it's the harder step. A layer's loss counts from the intact layer, with any co-reactant apart. It's that of one of the better-held molecules, so a weaker one may go sooner, and the last ones later. A method that has no value for it is given r²SCAN+rVV10's in the fates. Those and the uptakes are a freshly dosed layer's, before any co-reactant. A star marks what is bound to the surface, and ·H a molecule or ligand that has taken up a hydrogen.", "rates": {"about": "Rates are by transition-state theory, from each named method's energies on r²SCAN+rVV10's structures, with a value for each temperature. The spread is the range of the methods' logarithms. rev-vdW-DF2 and optB88-vdW are close kin, so their agreement shows little. Gases are ideal, with their translation, rigid rotation, symmetry number and spin. Calculated vibrations are r²SCAN+rVV10's harmonic ones, of the whole molecule and of the surface's light atoms that it engages. A small imaginary one counts as real, and any under 50 cm⁻¹ is raised to that. Estimated vibrations come from a rule of ours, which turns a gas's rigid motions into soft vibrations and is fitted to calculated ones, so their prefactors are only typical ones. On 919 calculated states, most of them outside that fit, it misses the free energy's thermal part by 12% on average (about 13-fold in a rate at 280 °C), and by far more with bulky ligands, so it's shifted to match a like calculated state where there is one. For a bulky precursor that is bonded or reacting on an insulator's layer, that shift instead comes from fits of ours to how tightly its structure is held, made on about 4,000 calculated states. With each face left out in turn, they miss those states' thermal part by 5% on average (about threefold in a rate at 250 °C). They're less sure in the most crowded states, and at a top that is no saddle. On a conductor's layer the same fits are used, and are less sure, since they were made on insulators. They're corrected there by half of their mean miss on the clean face, for that precursor or else for others. Every site is taken to cover 0.2 nm², to match the calculated one, to ignore its neighbours and to trap each molecule that strikes it while it's empty. Desorption follows from that by detailed balance. “At once” marks a constant over kT/h, about 10¹³ s⁻¹, where this theory fails and no spread is given. A reaction's rate is how fast an unreacted site is converted for good, if that were its only reaction. A product can fall back until its by-product leaves, or until a further step uses it up, which is assumed to take a second. Only the time that a site spends unreacted is counted, so a rate can exceed that step's. A layer's group that leaves as a molecule counts as lost only once it's in the gas. An H atom that splits off an arriving molecule on a metal is assumed not to return. The rate includes the wait for a molecule, so it can't exceed the collisions, and methods that all reach that limit may still differ on the barrier. Tunnelling, other conformers and a weakly bound molecule's free gliding are left out, so the spread isn't the whole error. These are single steps on an ideal face, and not rates of growth.", "celsius": [150, 250, 350], "pressures_Pa": {"precursor": 10, "inhibitor": 100, "co-reactant": 100}}, "surfaces": {"TiN(100)": {"is": "bare TiN(100)", "work_function_eV": {"r²SCAN+rVV10": 2.78}}, "Al₂O₃": {"is": "amorphous Al₂O₃ with 7.2 OH per nm²", "note": "This is one patch of 1.1 nm² of one glass, whose sites differ from each other and from other patches'.", "slab's_band_edges_from_the_vacuum_eV": {"r²SCAN+rVV10": {"highest_filled": -6.72, "lowest_empty": -2.13}, "HSE06-D3(BJ)": {"highest_filled": -7.6, "lowest_empty": -1.92}}}}, "precursor_on_the_clean_surfaces": {"TiN(100)": {"cell": "1.78 nm², 160 atoms before the gas, 3×3 k-points and 540 eV", "doubts": ["Some of these results are doubtful; see the notes after them."], "whole_molecule": {"held_by": "5 bonds between its O and the face's Ti and 1 bond between its Mo and the face's N", "shortest_distances_Å": {"its O to the face's Ti": 1.82, "its Mo to the face's N": 2.14}, "its_most_stretched_bond": "Mo–O, by 144%", "bader_charge_of_the_bound_molecule_e": -1.85, "binding_energy_eV": {"r²SCAN+rVV10": -5.52, "rev-vdW-DF2": -4.64, "optB88-vdW": -5.05, "spread": "0.88 eV (16%)"}, "vibrations": "calculated", "desorption": {"log10_prefactor_per_second_at_250_C": 21.8, "log10_rate_constant_per_second": {"r²SCAN+rVV10": [-43.5, -31.0, -22.6], "rev-vdW-DF2": [-33.0, -22.5, -15.4], "optB88-vdW": [-37.9, -26.5, -18.7], "spread": [10.5, 8.5, 7.2]}}}, "fastest_reaction_by_r²SCAN+rVV10_at_250_C": {"equation": "MoO₂(acac)₂ → C₁₀H₁₃MoO₆* + H*, by C–H scission, on the face's metal atoms", "doubts": ["Some of these results are doubtful; see the notes after them."], "sort": "scission of one of its C–H bonds on the face's metal atoms", "lengths_at_its_top_Å": {"C–H, parting": 1.64}, "bader_charge_of_the_gas's_atoms_at_its_end_e": -2.69, "reaction_energy_eV": {"r²SCAN+rVV10": -5.29, "rev-vdW-DF2": -4.22}, "vibrations": "calculated and estimated", "log10_prefactor_per_second_at_250_C": 12.2, "notes_on_the_results": {"doubts": ["By r²SCAN+rVV10 at 250 °C its H could return within a second, so its rate holds only if that H is carried off.", "On its path the molecule comes near its periodic image, so the values include that contact."]}}, "other_reactions": [{"equation": "MoO₂(acac)₂ → MoO₂(acac)* + acac*", "doubts": ["Some of these results are doubtful; see the notes after them."], "r²SCAN+rVV10": {"reaction_energy_eV": -5.05}, "notes_on_the_results": {"doubts": ["At 250 °C its product mostly falls back.", "One of its bonds parts where no saddle was located, so its saddle is that of another stage.", "Its saddle is very loose, or another motion's."]}}, {"equation": "MoO₂(acac)₂ → C₁₀H₁₃MoO₆* + H*, by C–H scission, with the H going to the face's N", "doubts": ["Some of these results are doubtful; see the notes after them."], "r²SCAN+rVV10": {"reaction_energy_eV": -4.81}, "notes_on_the_results": {"doubts": ["At 250 °C its product mostly falls back.", "On its path the molecule comes near its periodic image, so the values include that contact."]}}], "notes_on_the_results": {"doubts": ["The bound molecule comes within 2.5 Å of its periodic image, so its energy includes that contact.", "The bound molecule has a bond far longer than in the gas (Mo–O, by 144%), so it's only loosely called whole. Its binding, and the barriers that count from it, are those of a molecule that has already opened or partly come apart."]}}, "Al₂O₃": {"cell": "2.22 nm², 222 atoms before the gas, 1×1 k-points and 540 eV", "doubts": ["Some of these results are doubtful; see the notes after them."], "whole_molecule": {"held_by": "1 bond between its O and the face's Al and 1 hydrogen bond between its O and the face's H", "shortest_distances_Å": {"its O to the face's Al": 1.89, "its O to the face's H": 2.28}, "its_most_stretched_bond": "Mo–O, by 3%", "bader_charge_of_the_bound_molecule_e": -0.01, "binding_energy_eV": {"r²SCAN+rVV10": -2.11, "rev-vdW-DF2": -1.88, "optB88-vdW": -2.26, "HSE06-D3(BJ)": -2.2, "ωB97M-V": -2.09, "spread": "0.38 eV (18%)"}, "vibrations": "calculated", "desorption": {"log10_prefactor_per_second_at_250_C": 20.7, "log10_rate_constant_per_second": {"r²SCAN+rVV10": [1.5], "rev-vdW-DF2": [-0.3, 3.7, 6.4], "optB88-vdW": [-4.9, 0.0, 3.3], "HSE06-D3(BJ)": [-4.1, 0.6, 3.8], "ωB97M-V": [-2.9]}}}, "fastest_reaction_by_r²SCAN+rVV10_at_250_C": {"equation": "O–H* + MoO₂(acac)₂ → O–MoO₂(acac)* + Hacac", "doubts": ["Its top is the highest structure on the lowest way through all that DFT's search calculated, and may be no true saddle.", "Some of these results are doubtful; see the notes after them."], "sort": "exchange of its acac with the face's O–H", "lengths_at_its_top_Å": {"O–H, parting": 0.98, "H–O, forming": 1.65, "Mo–O, forming": 2.08}, "the_same_with_the_product_settled_to_a_lower_form_which_the_rates_do_not_use_eV": {"r²SCAN+rVV10": -0.96, "rev-vdW-DF2": -0.89, "optB88-vdW": -1.06, "HSE06-D3(BJ)": -1.16, "ωB97M-V": -0.93, "spread": "0.27 eV (28%)"}, "vibrations": "calculated", "log10_prefactor_per_second_at_250_C": 12.7, "notes_on_the_results": {"doubts": ["An approximate top stands in for its transition state, so its rate is rough."]}}, "other_reactions": [{"equation": "O–H* + MoO₂(acac)₂ → O–MoO(OH)(acac)₂*", "doubts": ["Some of these results are doubtful; see the notes after them."], "r²SCAN+rVV10": {"reaction_energy_eV": -1.29}, "notes_on_the_results": {"doubts": ["Its top is a constrained structure, and no saddle.", "At 250 °C its product mostly falls back."]}}, {"equation": "MoO₂(acac)₂ → MoO₂(acac)* + acac* (one of its paths)", "doubts": ["Some of these results are doubtful; see the notes after them."], "r²SCAN+rVV10": {"reaction_energy_eV": -0.62}, "notes_on_the_results": {"doubts": ["It rises to its products, with no saddle.", "At 250 °C its product mostly falls back.", "Another proposed path, which might be lower, came to nothing in DFT."]}}, {"equation": "MoO₂(acac)₂ → MoO₂(acac)* + acac* (one of its paths)", "r²SCAN+rVV10": {"reaction_energy_eV": -1.23}, "notes_on_the_results": {"doubts": ["No path was found."]}}], "notes_on_the_results": {"doubts": ["One of the face's protons moved to, or well towards, another atom under the bound molecule. The binding includes that, and no barrier to it was searched for.", "D3's coefficients for Mo switch near these structures, by a step of about 0.12 eV for each such atom, so HSE06-D3(BJ)'s values are less sure."]}}}, "inhibitor_on_the_clean_surfaces": {"TiN(100)": {"whole_molecule": {"held_by": "1 bond between its N and the face's Ti", "shortest_distances_Å": {"its N to the face's Ti": 2.37}, "bader_charge_of_the_bound_molecule_e": -0.05, "binding_energy_eV": {"r²SCAN+rVV10": -1.35, "rev-vdW-DF2": -1.16, "optB88-vdW": -1.31, "spread": "0.19 eV (14%)"}, "vibrations": "calculated", "desorption": {"log10_prefactor_per_second_at_250_C": 17.6, "log10_rate_constant_per_second": {"r²SCAN+rVV10": [2.8, 5.7, 7.6], "rev-vdW-DF2": [5.0, 7.5, 9.1], "optB88-vdW": [3.2, 6.0, 7.9], "spread": [2.2, 1.8, 1.5]}}}, "fastest_reaction_by_r²SCAN+rVV10_at_250_C": {"equation": "aniline → NHPh* + H*, by N–H scission, with the H going to the face's N", "doubts": ["Some of these results are doubtful; see the notes after them."], "sort": "scission of its N–H bond at the face's N", "lengths_at_its_top_Å": {"N–H, parting": 1.37, "H–N, forming": 1.25}, "bader_charge_of_the_gas's_atoms_at_its_end_e": -0.31, "reaction_energy_eV": {"r²SCAN+rVV10": -0.71, "rev-vdW-DF2": -0.42, "optB88-vdW": -0.57, "spread": "0.29 eV (41%)"}, "vibrations": "calculated and estimated", "log10_prefactor_per_second_at_250_C": 12.7, "notes_on_the_results": {"doubts": ["By r²SCAN+rVV10 at 250 °C its H could return within a second, so its rate holds only if that H is carried off."]}}, "other_reactions": [{"equation": "aniline → C₆H₆N* + H*, by C–H scission, on the face's metal atoms", "doubts": ["Some of these results are doubtful; see the notes after them."], "r²SCAN+rVV10": {"reaction_energy_eV": -0.55}, "notes_on_the_results": {"doubts": ["Its reaction energy is that of a lower form of the product, to which no way was calculated."]}}, {"equation": "aniline → C₆H₆N* + H*, by C–H scission, with the H going to the face's N", "r²SCAN+rVV10": {"reaction_energy_eV": -0.03}, "notes_on_the_results": {"doubts": ["At 250 °C its product mostly falls back."]}}]}, "Al₂O₃": {"cell": "1.11 nm², 111 atoms before the gas, 1×1 k-points and 540 eV", "whole_molecule": {"held_by": "1 bond between its N and the face's Al", "shortest_distances_Å": {"its N to the face's Al": 2.1}, "its_most_stretched_bond": "N–C, by 3%", "bader_charge_of_the_bound_molecule_e": 0.04, "binding_energy_eV": {"r²SCAN+rVV10": -1.44, "rev-vdW-DF2": -1.32, "optB88-vdW": -1.52, "HSE06-D3(BJ)": -1.51, "ωB97M-V": -1.55, "spread": "0.23 eV (16%)"}, "vibrations": "calculated", "desorption": {"log10_prefactor_per_second_at_250_C": 18.0, "log10_rate_constant_per_second": {"r²SCAN+rVV10": [2.4, 5.4, 7.4], "rev-vdW-DF2": [6.6, 8.4], "optB88-vdW": [1.5, 6.8], "HSE06-D3(BJ)": [1.7, 4.8, 6.9], "ωB97M-V": [6.6]}}}, "fastest_reaction_by_r²SCAN+rVV10_at_250_C": {"equation": "OH* + aniline → NHPh* + H₂O", "sort": "condensation of its N–H with the face's O–H group", "lengths_at_its_top_Å": {"N–H, parting": 1.31, "H–O, forming": 1.21, "Al–N, forming": 1.96}, "reaction_energy_with_the_by_product_in_the_gas_eV": {"r²SCAN+rVV10": 0.28, "rev-vdW-DF2": 0.31, "optB88-vdW": 0.21, "HSE06-D3(BJ)": 0.16, "ωB97M-V": 0.24, "spread": "0.15 eV (54%)"}, "the_same_with_the_product_settled_to_a_lower_form_which_the_rates_do_not_use_eV": {"r²SCAN+rVV10": 0.14, "rev-vdW-DF2": 0.18, "optB88-vdW": 0.05, "HSE06-D3(BJ)": -0.06, "ωB97M-V": 0.05, "spread": "0.24 eV (171%)"}, "desorption_barrier_of_the_by_product_eV": {"r²SCAN+rVV10": 0.61, "rev-vdW-DF2": 0.57, "optB88-vdW": 0.6, "HSE06-D3(BJ)": 0.6, "ωB97M-V": 0.57, "spread": "0.04 eV (7%)"}, "vibrations": "calculated", "log10_prefactor_per_second_at_250_C": 12.6}, "other_reactions": [{"equation": "aniline → NHPh* + H*, by N–H scission", "r²SCAN+rVV10": {"reaction_energy_eV": -0.71}, "notes_on_the_results": {"doubts": ["At 250 °C its product mostly falls back."]}}]}}, "inhibitor_layers": {"TiN(100)": {"form": "a layer of C₆H₆N from aniline, held by N–Ti bonds (aniline → C₆H₆N* + ½ H₂)", "doubts": ["Some of these results are doubtful; see the notes after them."], "molecules_in_the_cell": 8, "height_Å": 6.5, "bonds_to_the_face": {"N–Ti": {"for_each_molecule": 1.0, "mean_Å": 1.97}}, "share_of_the_face_hidden_from_above": 0.92, "widest_opening_from_above_Å": 0.9, "widest_opening_with_one_missing_Å": 2.0, "energy_of_adding_the_first_eV": {"r²SCAN+rVV10": -1.27, "rev-vdW-DF2": -0.99, "optB88-vdW": -1.19, "spread": "0.28 eV (22%)"}, "loss_by_H₂": {"equation": "C₆H₆N* + H₂ → aniline + H*", "note": "In r²SCAN+rVV10 its top is crossed far faster than this, and the rate is set by the escape of what leaves.", "reaction_energy_with_the_by_product_adsorbed_eV": {"r²SCAN+rVV10": -0.02, "rev-vdW-DF2": 0.06, "optB88-vdW": 0.09, "spread": "0.11 eV"}, "reaction_energy_with_the_by_product_in_the_gas_eV": {"r²SCAN+rVV10": 1.66, "optB88-vdW": 1.86}, "vibrations": "calculated", "log10_rate_per_molecule_per_second": {"r²SCAN+rVV10": [-11.3, -7.4, -4.8], "rev-vdW-DF2": [-10.7, -6.9], "optB88-vdW": [-13.8, -9.4, -6.5]}}, "notes_on_the_results": {"doubts": ["The program warned of the cell with 4 molecules (density in vacuum).", "The program warned of the cell with 5 molecules (density in vacuum).", "The program warned of the cell with 6 molecules (density in vacuum).", "The program warned of the cell with 7 molecules (density in vacuum).", "The program warned of the cell with 8 molecules (density in vacuum).", "The program warned of the cell with 9 molecules (density in vacuum).", "The program warned of the layer with a hole (density in vacuum)."]}}, "Al₂O₃": {"form": "a layer of C₆H₆N from aniline, held by N–Al bonds, in place of some of the face's OH (aniline + OH* → C₆H₆N* + H₂O)", "molecules_in_the_cell": 5, "bonds_to_the_face": {"N–Al": {"for_each_molecule": 1.4, "mean_Å": 1.93}}, "hydrogen_bonds": {"the face's O–H to its N": {"for_each_molecule": 0.4, "mean_Å": 2.1}}, "share_of_the_face_hidden_from_above": 0.94, "widest_opening_from_above_Å": 1.5, "widest_opening_with_one_missing_Å": 2.7, "face's_protons_left_in_the_cell": {"O–H": 3}, "energy_of_adding_the_first_eV": {"r²SCAN+rVV10": 0.14, "rev-vdW-DF2": 0.19, "optB88-vdW": 0.05, "HSE06-D3(BJ)": -0.06, "ωB97M-V": 0.06, "spread": "0.25 eV (179%)"}, "loss_by_heat": {"equation": "C₆H₆N* + H* → aniline", "doubts": ["Some of these results are doubtful; see the notes after them."], "note": "In r²SCAN+rVV10 its top is crossed far faster than this, and the rate is set by the escape of what leaves.", "reaction_energy_with_the_by_product_adsorbed_eV": {"r²SCAN+rVV10": -0.53, "rev-vdW-DF2": -0.49, "optB88-vdW": -0.52, "HSE06-D3(BJ)": -0.57, "ωB97M-V": -0.64, "spread": "0.15 eV (28%)"}, "reaction_energy_with_the_by_product_in_the_gas_eV": {"r²SCAN+rVV10": 1.11, "rev-vdW-DF2": 1.03, "optB88-vdW": 1.32, "HSE06-D3(BJ)": 1.11, "ωB97M-V": 1.23, "spread": "0.29 eV (26%)"}, "vibrations": "calculated", "log10_rate_per_molecule_per_second": {"r²SCAN+rVV10": [0.8, 4.2, 6.6], "rev-vdW-DF2": [2.2, 5.4, 7.5], "optB88-vdW": [-1.5, 2.4, 5.0], "HSE06-D3(BJ)": [0.4, 6.3], "ωB97M-V": [-1.8, 2.1, 4.8]}, "notes_on_the_results": {"doubts": ["The layer is crowded, in that its weakest molecule gains 0.3 eV less than a lone one in r²SCAN+rVV10. Any one molecule's loss can relieve that, so a fast loss may only thin the layer."]}}, "loss_by_H₂": {"equation": "C₆H₆N* + H₂ → aniline + H*", "doubts": ["Some of these results are doubtful; see the notes after them."], "reaction_energy_with_the_by_product_in_the_gas_eV": {"r²SCAN+rVV10": 1.55, "rev-vdW-DF2": 1.4, "optB88-vdW": 1.68, "HSE06-D3(BJ)": 1.52, "ωB97M-V": 1.68, "spread": "0.28 eV (18%)"}, "vibrations": "calculated", "log10_rate_per_molecule_per_second": {"r²SCAN+rVV10": [-16.8, -12.8, -10.2], "rev-vdW-DF2": [-16.6, -12.7, -10.0], "optB88-vdW": [-16.9, -12.9, -10.2], "HSE06-D3(BJ)": [-17.0, -13.0, -10.3], "ωB97M-V": [-18.5, -14.3, -11.4], "spread": [1.9, 1.4]}, "notes_on_the_results": {"doubts": ["The layer is crowded, in that its weakest molecule gains 0.3 eV less than a lone one in r²SCAN+rVV10. Any one molecule's loss can relieve that, so a fast loss may only thin the layer."]}}, "notes_on_the_results": {"doubts": ["At 200 °C, with the inhibitor at 100 Pa and what it gives off at 0.1 Pa, this layer's free energy is about 1.2 eV a cell above that of the clean face, by r²SCAN+rVV10 and a lone molecule's thermal terms. So it would fill only with more of the inhibitor, or less of that gas."]}}}, "precursor_on_a_full_layer": {"TiN(100)": {"cell": "1.78 nm², with 264 atoms in the slab and its layer, 2×2 k-points and a cutoff of 540 eV", "not_searched": ["The clean face's reaction MoO₂(acac)₂ → C₁₀H₁₃MoO₆* + H*, by C–H scission, with the H going to the face's N wasn't searched here.", "The clean face's reaction MoO₂(acac)₂ → MoO₂(acac)* + acac* wasn't searched here."], "whole_molecule": {"held_by": "no bond or hydrogen bond, going by distances", "shortest_distances_Å": {"its C to an inhibitor's H": 2.47}, "bader_charge_of_the_bound_molecule_e": -0.02, "binding_energy_eV": {"r²SCAN+rVV10": -0.68, "rev-vdW-DF2": -0.58, "optB88-vdW": -0.86, "spread": "0.28 eV (41%)"}, "vibrations": "estimated", "desorption": {"log10_rate_constant_per_second": {"r²SCAN+rVV10": [11.8, "at once", "at once"], "rev-vdW-DF2": ["at once", "at once", "at once"], "optB88-vdW": [9.6, 11.4, 12.5]}}}}, "Al₂O₃": {"note": "These take the layer as given, though r²SCAN+rVV10 doesn't show it to stay at 150 or 250 or 350 °C.", "cell": "1.11 nm², with 166 atoms in the slab and its layer, 1×1 k-points and a cutoff of 540 eV", "doubts": ["Some of these results are doubtful; see the notes after them."], "not_searched": ["The clean face's reaction MoO₂(acac)₂ → MoO₂(acac)* + acac* wasn't searched here.", "The clean face's reaction O–H* + MoO₂(acac)₂ → O–MoO(OH)(acac)₂* wasn't searched here."], "whole_molecule": {"held_by": "no bond or hydrogen bond, going by distances", "shortest_distances_Å": {"its O to an inhibitor's H": 2.43}, "height_of_its_Mo_above_the_undisturbed_layer's_highest_heavy_atom_Å": 2.6, "bader_charge_of_the_bound_molecule_e": -0.03, "binding_energy_eV": {"r²SCAN+rVV10": -0.83, "rev-vdW-DF2": -0.74, "optB88-vdW": -1.07, "HSE06-D3(BJ)": -0.91, "spread": "0.33 eV (40%)"}, "vibrations": "estimated", "desorption": {"log10_prefactor_per_second_at_250_C": 18.6, "log10_rate_constant_per_second": {"r²SCAN+rVV10": [10.0, 11.7, 12.7], "rev-vdW-DF2": [11.1, 12.6, "at once"], "optB88-vdW": [7.2, 9.4, 10.8], "HSE06-D3(BJ)": [9.0, 10.9, 12.1], "spread": [3.2, null]}}}, "notes_on_the_results": {"doubts": ["The bound precursor comes within 2.8 Å of its periodic image, so its energy includes that contact.", "D3's coefficients for Mo switch near these structures, by a step of about 0.14 eV for each such atom, so HSE06-D3(BJ)'s values are less sure."]}}}, "precursor_on_a_layer_with_one_molecule_missing": {"TiN(100)": {"cell": "1.78 nm², with 251 atoms in the slab and its layer, 2×2 k-points and a cutoff of 540 eV", "doubts": ["Some of these results are doubtful; see the notes after them."], "not_searched": ["The clean face's reaction MoO₂(acac)₂ → C₁₀H₁₃MoO₆* + H*, by C–H scission, with the H going to the face's N wasn't searched here.", "The clean face's reaction MoO₂(acac)₂ → MoO₂(acac)* + acac* wasn't searched here."], "whole_molecule": {"held_by": "no bond or hydrogen bond, going by distances", "shortest_distances_Å": {"its Mo to an inhibitor's H": 3.13}, "bader_charge_of_the_bound_molecule_e": -0.03, "binding_energy_eV": {"r²SCAN+rVV10": -0.91, "rev-vdW-DF2": -0.76, "optB88-vdW": -1.13, "spread": "0.37 eV (41%)"}, "vibrations": "estimated", "desorption": {"log10_prefactor_per_second_at_250_C": 18.6, "log10_rate_constant_per_second": {"r²SCAN+rVV10": [9.0, 10.8, 12.1], "rev-vdW-DF2": [10.8, 12.3, "at once"], "optB88-vdW": [6.5, 8.8, 10.4], "spread": [4.3, null]}}}, "notes_on_the_results": {"doubts": ["The whole precursor also has a lower state between the inhibitors. In r²SCAN+rVV10 it lies at -1.41 eV from the gas, and a held structure on that way in at -0.50. The rates don't wait in it, and so may be too high where it's cool."]}}, "Al₂O₃": {"note": "These take the layer as given, though r²SCAN+rVV10 doesn't show it to stay at 150 or 250 or 350 °C.", "cell": "1.11 nm², with 155 atoms in the slab and its layer, 1×1 k-points and a cutoff of 540 eV", "doubts": ["Some of these results are doubtful; see the notes after them."], "not_searched": ["The clean face's reaction MoO₂(acac)₂ → MoO₂(acac)* + acac* wasn't searched here.", "The clean face's reaction O–H* + MoO₂(acac)₂ → O–MoO(OH)(acac)₂* wasn't searched here."], "whole_molecule": {"held_by": "no bond or hydrogen bond, going by distances", "shortest_distances_Å": {"its O to an inhibitor's H": 2.34}, "height_of_its_Mo_above_the_undisturbed_layer's_highest_heavy_atom_Å": 1.5, "bader_charge_of_the_bound_molecule_e": -0.03, "binding_energy_eV": {"r²SCAN+rVV10": -0.86, "rev-vdW-DF2": -0.73, "optB88-vdW": -1.11, "HSE06-D3(BJ)": -0.95, "spread": "0.38 eV (44%)"}, "vibrations": "estimated", "desorption": {"log10_prefactor_per_second_at_250_C": 18.6, "log10_rate_constant_per_second": {"r²SCAN+rVV10": [9.7, 11.4, 12.5], "rev-vdW-DF2": [11.2, 12.6, "at once"], "optB88-vdW": [6.6, 8.9, 10.5], "HSE06-D3(BJ)": [8.6, 10.5, 11.8], "spread": [3.7, null]}}}, "fastest_reaction_by_r²SCAN+rVV10_at_250_C": {"equation": "[C₆H₅N]H* + MoO₂(acac)₂ → [C₆H₅N]MoO₂(acac)* + Hacac, where the inhibitor's group is in square brackets", "doubts": ["Some of these results are doubtful; see the notes after them."], "sort": "an attack at the inhibitor's own N–H", "lengths_at_its_top_Å": {"N–H, parting": 1.42, "H–O, forming": 1.14, "Mo–N, forming": 2.08}, "reaction_energy_with_the_by_product_in_the_gas_eV": {"r²SCAN+rVV10": 0.01, "rev-vdW-DF2": 0.13, "optB88-vdW": -0.1, "HSE06-D3(BJ)": -0.14, "spread": "0.27 eV"}, "desorption_barrier_of_the_by_product_eV": {"r²SCAN+rVV10": 0.53, "rev-vdW-DF2": 0.47, "optB88-vdW": 0.67, "HSE06-D3(BJ)": 0.53, "spread": "0.20 eV (38%)"}, "vibrations": "calculated and estimated", "log10_prefactor_per_second_at_250_C": 10.3, "notes_on_the_results": {"doubts": ["Other bonds changed too, or an inhibitor was pushed up, and the energies include that."]}}, "notes_on_the_results": {"doubts": ["The bound precursor comes within 2.6 Å of its periodic image, so its energy includes that contact.", "D3's coefficients for Mo switch near these structures, by a step of about 0.15 eV for each such atom, so HSE06-D3(BJ)'s values are less sure."]}}}, "run_times": {"about": "Measured hours of all the calculations that this pair draws on, most of which other records share. A card is a GPU.", "programs": ["dft", "dft", "PET-MAD-S 1.6.0", "dft-python", "simple-dftd3 1.7"], "r²SCAN+rVV10": {"core_hours": 5546.43}, "rev-vdW-DF2": {"core_hours": 324.6}, "optB88-vdW": {"core_hours": 309.76}, "HSE06-D3(BJ)": {"core_hours": 89.29, "card_hours": 0.12}, "ωB97M-V": {"core_hours": 335.65, "card_hours": 0.19}, "searches, and other runs": {"core_hours": 1873.71, "card_hours": 0.55}}}